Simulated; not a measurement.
{"formula": "Pm3FeO6", "space_group": "Cmc2_1", "property": "electric field gradients and quadrupole couplings", "method": {"name": "r²SCAN+U (U = 2.5 eV on Fe)", "program": "our DFT code", "known_error": "In our tests on 74 crystals, none a known magnet or with a U, 83 quadrupole couplings lay typically 10% from the measured ones, but small ones can be far off, and in four salts with nearly degenerate d orbitals Fe's Mössbauer splittings were mostly 1.6 to 3 times too large."}, "notes": ["The gradients are for atoms at rest. Vzz is the tensor's principal value of largest size. A coupling is the size of eQVzz/h, for the isotope's tabulated quadrupole moment Q (Stone, IAEA, INDC(NDS)-0833, 2021). A site's number counts its element's sites in the structure's order.", "The gradients are those of the magnetic state, whose order, uneven filling of the orbitals or slight distortion can give a site a gradient or an asymmetry that the structure's symmetry forbids. Where it makes a site's atoms differ, the largest is given. An NQR line leaves out the hyperfine field of that order, which would split it.", "Any hyperfine field from the 4f moments of Pm is left out.", "The remaining notes are on the crystal's structure and ground state.", "Pm is calculated as trivalent, with its 4f electrons held in the core, so their moment and levels are left out. Its PAW file is pslibrary's, regenerated with an added f projector that was set by agreement with VASP.", "In our tests on oxides, the gap in r²SCAN with a U missed measured ones by 0.5 eV on average, and was about as often too wide as too narrow.", "r²SCAN+U can choose the wrong magnetic order, or give one to a crystal that really has none."], "structure": {"cell": {"a": 9.141, "b": 11.462, "c": 5.594}, "sites": [["Pm", "4a", 0, 0.1037, 0], ["Pm", "8b", 0.1926, 0.3941, 0.0446], ["Fe", "4a", 0, 0.3081, 0.5761], ["O", "4a", 0, 0.2839, 0.2421], ["O", "4a", 0, 0.4593, 0.7183], ["O", "8b", 0.1553, 0.2387, 0.7492], ["O", "8b", 0.1599, 0.0138, 0.2733]], "relaxed_in": "r²SCAN+U (U = 2.5 eV on Fe)", "starting_structure": "a calculated one from the Alexandria database"}, "values": {"sites": {"Pm1": {"Vzz_1e21_V_per_m2": null}, "Pm2": {"Vzz_1e21_V_per_m2": null}, "Fe": {"Vzz_1e21_V_per_m2": -4.84, "asymmetry": 0.21}, "O1": {"Vzz_1e21_V_per_m2": 3.79, "asymmetry": 0.11, "Vzz_axis": "towards a neighbouring Fe", "isotope": "17O", "quadrupole_coupling_size_MHz": 2.35, "highest_NQR_line_MHz": 0.702}, "O2": {"Vzz_1e21_V_per_m2": 1.48, "asymmetry": 0.38, "Vzz_axis": "towards a neighbouring Fe", "isotope": "17O", "quadrupole_coupling_size_MHz": 0.916, "highest_NQR_line_MHz": 0.267}, "O3": {"Vzz_1e21_V_per_m2": 2.94, "asymmetry": 0.12, "Vzz_axis": "at 14° to its shortest bond (to Fe)", "isotope": "17O", "quadrupole_coupling_size_MHz": 1.82, "highest_NQR_line_MHz": 0.545}, "O4": {"Vzz_1e21_V_per_m2": -1.26, "asymmetry": 0.47, "Vzz_axis": "at 44° to its shortest bond (to Pm)", "isotope": "17O", "quadrupole_coupling_size_MHz": 0.783, "highest_NQR_line_MHz": 0.226}}}, "ground_state": {"method": "r²SCAN+U", "program": "our DFT code", "energy_above_hull_meV_per_atom": 9, "magnetic_order_without_4f_moments": "ferromagnetic"}, "notes_on_the_results": {"notes": ["In 10²¹ V/m², Vzz comes out as −3.19 (asymmetry 0.72) at Pm1 and −14.8 (asymmetry 0.74) at Pm2. That isn't given as a value, since the 4f electrons are frozen as a round shell, which leaves out their own gradient.", "By Löwdin's projections, O1's p orbital along the axis of Vzz holds 1.65 electrons, and the two across it 1.72 each on average; O2's p orbital along the axis of Vzz holds 1.68 electrons, and the two across it 1.70 each on average; O3's p orbital along the axis of Vzz holds 1.67 electrons, and the two across it 1.70 each on average. These counts move charge from anions to cations, so they compare only between sites with like neighbours, and to about 0.03 electron. In our tests an imbalance of under 0.2 electron followed the gradient poorly."]}, "run_times": {"this_property": ["Our DFT code, r²SCAN+U single point with electric field gradients (20 atoms, 128 k-points, spin-polarised): 56 s on 16 vCPUs (Intel Xeon).", "Our DFT code, r²SCAN+U single point (20 atoms, 128 k-points, spin-polarised): 43 s on 16 vCPUs (Intel Xeon).", "Together these used 26 vCPU-minutes."]}}